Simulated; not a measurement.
{"material": "amorphous Sb₃₆Ge₁₉Te₂₈S₁₇", "nominal_atomic_percent": {"Ge": 19.0, "S": 17.0, "Sb": 36.0, "Te": 28.0}, "how_its_cells_were_made": "A learned potential (a NEP) cooled 6 melts of about 100 atoms (starting temperature 1200 K) at 0.7 K/ps, under 0.3 GPa, and another, PET-MAD, annealed them. VASP, in r²SCAN+rVV10 without spin, then relaxed each glass's atoms and volume at 0 K. The melts were cooled under a load, which was chosen to bring six trial glasses near their measured densities. So fast a quench leaves more disorder than a real glass has, and the composition may really crystallise or unmix.", "cell": "Number 4 of 6. One cell's values scatter about the glass's.", "atoms_in_the_cell": {"Ge": 19, "S": 17, "Sb": 36, "Te": 28}, "structure": {"method": "A learned potential's quench, last relaxed in r²SCAN+rVV10 by our DFT code.", "cubic_cell_side_angstrom": 14.605, "positions_angstrom": {"Ge": [[6.56, 2.72, 10.93], [7.55, 10.05, 0.67], [0.57, 2.92, 9.51], [12.25, 1.05, 7.83], [12.59, 2.03, 0.2], [2.2, 14.59, 11.05], [3.99, 10.62, 0.86], [8.83, 13.22, 0.15], [10.67, 0.44, 9.62], [9.97, 9.7, 1.1], [13.54, 6.5, 2.52], [4.09, 3.61, 11.64], [1.25, 12.62, 1.39], [11.22, 9.47, 3.25], [7.6, 6.12, 11.15], [7.84, 10.38, 7.64], [5.69, 6.89, 1.34], [8.92, 9.13, 11.74], [12.08, 3.46, 3.66]], "S": [[0.65, 9.59, 11.71], [7.66, 4.17, 12.37], [9.22, 5.98, 9.27], [7.27, 11.82, 13.91], [11.56, 5.63, 3.0], [0.09, 14.35, 0.67], [13.3, 8.76, 2.6], [1.45, 8.79, 6.31], [12.8, 7.77, 6.41], [0.6, 10.87, 0.14], [12.02, 14.6, 5.9], [8.23, 13.76, 2.26], [3.44, 12.86, 1.15], [14.17, 3.06, 1.59], [2.56, 12.57, 12.02], [5.78, 5.65, 9.79], [9.25, 13.31, 9.36]], "Sb": [[14.6, 1.02, 2.86], [1.87, 14.36, 6.98], [3.94, 0.15, 8.98], [2.85, 2.26, 5.74], [14.36, 0.39, 9.51], [2.15, 7.53, 14.43], [0.69, 9.34, 9.15], [8.39, 6.01, 6.86], [4.95, 8.37, 9.73], [9.55, 0.35, 5.43], [13.91, 9.9, 5.72], [12.37, 0.67, 11.69], [0.19, 3.42, 5.31], [2.18, 5.72, 11.81], [14.37, 4.81, 7.75], [9.11, 12.06, 4.75], [11.68, 3.71, 7.96], [11.21, 11.91, 0.26], [0.23, 3.57, 12.05], [11.4, 4.28, 13.95], [4.77, 8.14, 3.61], [3.28, 12.77, 4.99], [10.35, 8.22, 9.57], [6.17, 4.28, 7.65], [7.82, 0.12, 7.89], [10.4, 11.02, 7.13], [0.28, 11.87, 12.46], [3.56, 10.19, 6.32], [9.14, 0.57, 12.95], [6.88, 7.96, 13.69], [10.56, 8.49, 5.72], [5.85, 14.51, 2.67], [12.61, 8.65, 13.17], [8.97, 2.86, 0.11], [5.45, 3.76, 3.21], [12.03, 3.6, 11.28]], "Te": [[7.6, 5.52, 2.58], [14.19, 6.16, 14.56], [10.98, 10.93, 11.96], [6.61, 8.25, 6.73], [4.53, 9.05, 12.57], [4.4, 5.41, 5.8], [2.43, 6.67, 9.2], [1.02, 5.81, 3.99], [3.24, 2.93, 9.08], [7.17, 10.55, 10.18], [8.93, 2.44, 9.38], [2.34, 8.99, 2.49], [13.93, 11.67, 7.97], [3.2, 10.83, 9.09], [10.67, 1.61, 2.13], [10.1, 3.52, 5.61], [11.63, 12.1, 3.35], [6.28, 12.24, 6.65], [5.87, 1.99, 0.83], [6.49, 1.7, 4.94], [3.69, 5.28, 0.62], [6.46, 0.38, 12.2], [6.05, 10.63, 2.79], [12.61, 7.09, 10.81], [0.7, 12.37, 3.95], [2.78, 1.57, 2.99], [10.32, 7.46, 14.41], [2.99, 1.53, 12.98]]}}, "density": {"method": "The volume that VASP's r²SCAN+rVV10 gave after the learned potential's quench.", "known_error": "It was about 4% under the measured density in 32 chalcogenide glasses and films.", "g_per_cm3": 5.27}, "thermal_conductivity": {"method": "Calculated by the harmonic theory of Allen and Feldman, in r²SCAN+rVV10 without spin, by our plane-wave PAW DFT code. That relaxed the cell's atoms again at its volume, to 0.003 eV/Å, and found its force constants by perturbation theory, at 300 eV and Γ. They were interpolated to 4×4×4 wavevectors. The long-ranged forces of the Born charges are left out in this cell, where the filled and empty levels at that k-point, which may be a defect's, lie within 0.5 eV, and the levels there are smeared by 0.05 eV. A mode's diffusivity sums its couplings to the others by the heat flux, and we gave that sum's delta function a Gaussian's standard deviation of 0.34 meV, which is four spacings of the lower half of the modes. The modes have Bose–Einstein statistics, and the structure is frozen at every temperature. Anharmonicity, the long free paths of sound waves, any electrons' heat and a film's interfaces are left out.", "known_error": "It usually reads low, and it failed its check on changes. For about 35 chalcogenide glasses and films at room temperature, it gave a median of about 0.75 of the measured value, and 0.6 to 1.15 for eight in ten. Most bulk selenides read about 0.7, as did Ge₂Sb₂Te₅, the best-measured film, while one laboratory's films and two Te-rich glasses mostly read high. It followed the changes among bulk Ge–Ga–Se glasses, but among like tellurides it did worse than assuming none. Other temperatures are unchecked, and many such glasses soften or crystallise below 600 K.", "at_300_k_w_per_m_k": 0.147, "along_x_y_and_z_at_300_k_w_per_m_k": [0.153, 0.139, 0.149], "by_temperature_w_per_m_k": {"100 K": 0.136, "150 K": 0.143, "200 K": 0.145, "250 K": 0.146, "300 K": 0.147, "400 K": 0.147, "500 K": 0.148, "600 K": 0.148}}, "run_times": ["r²SCAN+rVV10 relaxation, perturbation theory and Allen–Feldman sums in our DFT code (100 atoms): 996 s on 16 vCPUs (AMD EPYC)."]}